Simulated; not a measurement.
{"material": "NiAs on Ge(001)", "family": "metallic compounds on silicon and germanium", "design": {"semiconductor": "Ge", "face": "(001)", "contact": "NiAs"}, "name": "NiAs on Ge(001)", "semiconductor": "Ge", "semiconductor_face": "(001)", "contact": "NiAs", "contact_structure": "NiAs type", "contact_space_group": "P6_3/mmc", "spin": "none, so any magnetic order is left out", "terminating_element": null, "segregated_element": null, "method": "Periodic cells of alternating semiconductor and contact, each with two interfaces and its own orientation of the contact, which takes the strain. The learned potential PET-MAD chose each cell's endings and arrangement. Our DFT code then relaxed all but the semiconductor's middle in r²SCAN (PAW, 480 eV). A barrier joins r²SCAN's Fermi level to the bulk's HSE06 band edges through the electrostatic potential in that middle, with spin–orbit coupling in the valence edge. It and the interface energy are means of the cell's two interfaces. The interface energy is against the bulk semiconductor and the strained contact, whose strain energy is the learned potential's, at the chemical potentials given, and against the pure element for any added atoms. A relaxation has settled once its forces are under 0.12 eV/Å and the next step promises under 0.03 eV, or once they are under 0.35 eV/Å and two steps have gained under 0.03 eV.", "check_against_measurements": {"summary": "This method failed its comparison with measurements on such contacts. Against published barriers of 12 compound contacts on Si and Ge, half of them sputtered nitrides and most with one reading, it was 0.30 eV off (root mean square). The difference between two contacts was 0.36 eV off, which is worse than the 0.26 eV of predicting none, and had the right sign in only 7 of 18 pairs that differ by 0.2 eV or more. Three of the nitrides, including the worst miss, had an amorphous layer at the interface, which the calculation lacks, but it fails without them too. SiGe and interface energies are unchecked. So these values are this method's, and aren't known to be a real contact's.", "properties": {}}, "known_limit": "In the comparison with measurements, six of the seven contacts on Ge whose electron barriers were calculated under 0.35 eV measure 0.49 to 0.60 eV. So a low calculated electron barrier on Ge, or a high one for holes, is probably not a real contact's.", "notes": ["with one cell, the barrier is that of the arrangement found, and another search could give a different one", "arsenic's chemical potential is against its layers as r²SCAN relaxed them, which lie much further apart than in grey arsenic", "every interface is clean and at 0 K; the search lets the outer 3 to 4 Å of each crystal mix, which for a reactive metal can take up most or all of the contact, as that may be only 11 Å thick", "the search is short and can miss the lowest arrangement, and the barriers have no image lowering or band bending", "the k-mesh is shifted to leave out the zone's centre, so states at a band's very edge aren't sampled; a negative barrier means that the Fermi level lies in the band, and its size is rough", "VASP supplied the band edges' small steps from the k-mesh to the true extrema, and the spin–orbit shift"], "caution": "Some of these results are doubtful; see the notes after them.", "electron_barrier_eV": 0.53, "hole_barrier_eV": 0.12, "hse06_band_gap_eV": 0.65, "interface_energy_J_per_m2": 0.97, "values_are": "means over the cells", "cells_without_a_result": 0, "barrier_standard_error_eV": 0.17, "barrier_standard_error_is": "from the difference between a cell's two interfaces", "chemical_potentials_against_the_elements_eV": {"Ge": 0.0, "Ni": -0.29, "As": -0.29}, "cells": [{"contact_face": "(10-11)", "contact_strains_percent": [5.1, -3.9], "area_angstrom2": 64.4, "formula": "As30Ge58Ni34", "electron_barrier_eV": 0.53, "hole_barrier_eV": 0.12, "interface_energy_J_per_m2": 0.97, "rough_electron_barriers_at_the_semiconductors_upper_and_lower_faces_from_the_field_in_its_middle_eV": [0.71, 0.36], "depth_of_the_deepest_atom_whose_bonding_differs_from_the_bulks_angstrom": 4.3, "k_mesh": [4, 4, 1], "largest_force_eV_per_angstrom": 0.101, "relaxation_settled": true, "thickest_mixed_layer_angstrom": 1.3, "contact_atoms": 64, "contact_atoms_over_3.6_angstrom_from_the_semiconductors": 39, "structure_from_the_learned_potential": {"lattice_angstrom": [[8.027, 0.0, 0.0], [0.0, 8.027, 0.0], [0.071, -2.682, 34.463]], "species": ["Ni", "Ni", "Ni", "As", "As", "Ni", "As", "Ni", "Ni", "As", "As", "As", "Ni", "Ni", "Ni", "Ge", "Ge", "Ge", "Ge", "Ge", "Ni", "Ge", "Ge", "Ge", "Ge", "Ge", "Ge", "Ge", "Ge", "Ge", "Ge", "Ge", "Ge", "Ge", "Ge", "Ge", "Ge", "Ge", "Ge", "Ge", "Ge", "Ge", "Ge", "Ge", "Ge", "Ge", "Ge", "Ge", "Ge", "Ge", "Ge", "Ge", "Ge", "Ge", "Ge", "Ge", "Ge", "Ge", "Ge", "Ge", "Ge", "Ge", "Ge", "Ge", "Ge", "Ge", "Ge", "Ge", "Ge", "Ge", "Ge", "Ge", "Ge", "Ge", "Ni", "Ni", "Ni", "As", "As", "As", "As", "Ni", "Ni", "Ni", "As", "As", "Ni", "Ni", "Ni", "As", "As", "As", "Ni", "Ni", "Ni", "As", "As", "As", "Ni", "Ni", "Ni", "As", "As", "As", "Ni", "Ni", "Ni", "As", "As", "As", "Ni", "Ni", "Ni", "As", "As", "As", "Ni", "Ni", "Ni", "As", "As", "As"], "cartesian_positions_angstrom": [[0.548, 5.009, -12.576], [3.145, 2.364, -12.583], [5.947, 7.655, -12.607], [7.48, 1.242, -11.491], [4.678, 3.766, -11.412], [4.347, 6.252, -11.393], [1.891, 6.423, -11.144], [1.859, 0.791, -11.172], [7.086, 3.661, -11.192], [4.203, 0.625, -11.178], [1.497, 3.352, -11.041], [6.927, 6.067, -11.065], [5.744, 1.915, -10.093], [3.073, 4.777, -9.903], [8.095, 7.707, -9.822], [5.085, 6.013, -9.18], [1.978, 0.748, -8.738], [6.375, 3.748, -8.743], [6.003, 0.239, -8.503], [1.972, 3.277, -8.455], [4.792, 2.199, -7.779], [4.017, 4.334, -7.488], [3.799, 8.101, -7.15], [0.044, 8.002, -7.206], [0.086, 3.952, -7.054], [3.992, 6.079, -5.722], [4.015, 2.079, -5.629], [0.026, 6.019, -5.726], [-0.013, 1.946, -5.674], [6.02, 2.007, -4.257], [6.02, 6.02, -4.257], [2.007, 2.007, -4.257], [2.007, 6.02, -4.257], [6.02, 4.013, -2.838], [6.02, 8.027, -2.838], [2.007, 4.013, -2.838], [2.007, 8.027, -2.838], [0.0, 0.0, -1.419], [0.0, 4.013, -1.419], [4.013, 0.0, -1.419], [4.013, 4.013, -1.419], [0.0, 2.007, 0.0], [0.0, 6.02, 0.0], [4.013, 2.007, 0.0], [4.013, 6.02, 0.0], [2.007, 6.02, 1.419], [2.007, 2.007, 1.419], [6.02, 6.02, 1.419], [6.02, 2.007, 1.419], [2.007, 8.027, 2.838], [2.007, 4.013, 2.838], [6.02, 8.027, 2.838], [6.02, 4.013, 2.838], [4.013, 4.013, 4.257], [4.013, 0.0, 4.257], [8.027, 4.013, 4.257], [8.027, 0.0, 4.257], [3.982, 6.035, 5.653], [4.013, 1.988, 5.747], [8.054, 6.025, 5.647], [8.022, 1.999, 5.704], [6.022, 6.046, 6.981], [2.0, 6.03, 7.118], [1.966, 1.963, 7.188], [6.055, 1.967, 7.194], [1.933, 4.024, 8.534], [6.142, 7.899, 8.574], [1.95, 7.984, 8.676], [5.935, 4.1, 8.445], [7.93, 4.547, 9.831], [4.065, 7.692, 9.929], [3.936, 4.252, 9.922], [7.981, 7.104, 10.132], [4.654, 1.987, 10.705], [1.73, 0.308, 11.226], [6.832, 3.284, 11.529], [4.17, 5.968, 11.495], [0.352, 4.713, 12.521], [2.897, 1.944, 12.531], [5.634, 7.35, 12.616], [-0.064, 1.535, 12.576], [-0.02, 7.178, 12.603], [2.753, 4.412, 12.803], [5.533, 1.706, 12.854], [5.133, 4.217, 12.898], [2.429, 6.788, 12.882], [1.243, 2.966, 14.024], [3.876, 0.366, 14.067], [6.695, 5.627, 14.046], [0.117, 7.181, 15.072], [2.692, 4.407, 15.218], [5.435, 1.799, 15.194], [2.527, 6.815, 15.321], [5.116, 4.254, 15.327], [7.817, 1.515, 15.27], [2.193, 1.247, 15.548], [4.954, 6.675, 15.468], [7.572, 3.914, 15.523], [6.418, 0.086, 16.66], [0.975, 5.497, 16.638], [3.763, 2.718, 16.66], [2.538, 6.931, 17.759], [5.238, 4.278, 17.746], [7.856, 1.541, 17.808], [4.946, 6.676, 17.961], [7.674, 3.949, 17.956], [2.234, 1.344, 17.968], [4.672, 1.04, 18.177], [7.359, 6.404, 18.164], [2.04, 3.756, 18.132], [0.887, 7.863, 19.302], [3.498, 5.206, 19.261], [6.142, 2.587, 19.27], [4.948, 6.674, 20.446], [7.703, 4.041, 20.397], [2.341, 1.406, 20.393], [7.395, 6.491, 20.575], [2.092, 3.805, 20.69], [4.774, 1.072, 20.609], [7.169, 0.877, 20.772], [1.791, 6.165, 20.819], [4.476, 3.516, 20.739]]}, "structure_relaxed_in_r2scan": {"lattice_angstrom": [[8.027, 0.0, 0.0], [0.0, 8.027, 0.0], [-0.005, -2.686, 34.498]], "species": ["Ni", "Ni", "Ni", "As", "As", "Ni", "As", "Ni", "Ni", "As", "As", "As", "Ni", "Ni", "Ni", "Ge", "Ge", "Ge", "Ge", "Ge", "Ni", "Ge", "Ge", "Ge", "Ge", "Ge", "Ge", "Ge", "Ge", "Ge", "Ge", "Ge", "Ge", "Ge", "Ge", "Ge", "Ge", "Ge", "Ge", "Ge", "Ge", "Ge", "Ge", "Ge", "Ge", "Ge", "Ge", "Ge", "Ge", "Ge", "Ge", "Ge", "Ge", "Ge", "Ge", "Ge", "Ge", "Ge", "Ge", "Ge", "Ge", "Ge", "Ge", "Ge", "Ge", "Ge", "Ge", "Ge", "Ge", "Ge", "Ge", "Ge", "Ge", "Ge", "Ni", "Ni", "Ni", "As", "As", "As", "As", "Ni", "Ni", "Ni", "As", "As", "Ni", "Ni", "Ni", "As", "As", "As", "Ni", "Ni", "Ni", "As", "As", "As", "Ni", "Ni", "Ni", "As", "As", "As", "Ni", "Ni", "Ni", "As", "As", "As", "Ni", "Ni", "Ni", "As", "As", "As", "Ni", "Ni", "Ni", "As", "As", "As"], "cartesian_positions_angstrom": [[0.593, 4.973, -12.569], [3.209, 2.324, -12.567], [5.974, 7.639, -12.622], [7.469, 1.154, -11.433], [4.7, 3.752, -11.424], [4.379, 6.199, -11.396], [1.926, 6.366, -11.129], [1.856, 0.777, -11.218], [7.118, 3.588, -11.216], [4.215, 0.562, -11.159], [1.532, 3.301, -11.054], [6.979, 6.043, -11.081], [5.715, 1.912, -10.067], [3.114, 4.721, -9.856], [8.202, 7.624, -9.796], [5.144, 6.001, -9.177], [1.988, 0.736, -8.737], [6.368, 3.753, -8.757], [5.93, 0.246, -8.45], [1.944, 3.236, -8.463], [4.632, 2.284, -7.865], [3.962, 4.424, -7.496], [3.759, 8.138, -7.086], [0.015, 8.003, -7.22], [0.077, 3.945, -7.054], [3.99, 6.102, -5.696], [4.008, 2.081, -5.633], [0.025, 6.021, -5.728], [-0.006, 1.936, -5.678], [6.02, 2.007, -4.257], [6.02, 6.02, -4.257], [2.007, 2.007, -4.257], [2.007, 6.02, -4.257], [6.02, 4.013, -2.838], [6.02, 8.027, -2.838], [2.007, 4.013, -2.838], [2.007, 8.027, -2.838], [0.0, 0.0, -1.419], [0.0, 4.013, -1.419], [4.013, 0.0, -1.419], [4.013, 4.013, -1.419], [0.0, 2.007, 0.0], [0.0, 6.02, 0.0], [4.013, 2.007, 0.0], [4.013, 6.02, 0.0], [2.007, 6.02, 1.419], [2.007, 2.007, 1.419], [6.02, 6.02, 1.419], [6.02, 2.007, 1.419], [2.007, 8.027, 2.838], [2.007, 4.013, 2.838], [6.02, 8.027, 2.838], [6.02, 4.013, 2.838], [4.013, 4.013, 4.257], [4.013, 0.0, 4.257], [8.027, 4.013, 4.257], [8.027, 0.0, 4.257], [3.991, 6.032, 5.665], [4.021, 1.985, 5.745], [8.069, 6.022, 5.636], [8.041, 1.997, 5.696], [6.055, 6.032, 6.979], [1.996, 6.029, 7.115], [1.981, 1.961, 7.187], [6.073, 1.96, 7.171], [1.956, 4.024, 8.533], [6.167, 7.902, 8.549], [1.955, 7.974, 8.672], [5.989, 4.079, 8.436], [7.976, 4.587, 9.855], [4.103, 7.652, 9.871], [3.993, 4.26, 9.878], [7.987, 7.136, 10.118], [4.515, 1.959, 10.716], [1.648, 0.403, 11.234], [6.87, 3.34, 11.562], [4.228, 5.949, 11.473], [0.382, 4.775, 12.527], [2.863, 1.98, 12.578], [5.648, 7.379, 12.59], [-0.052, 1.569, 12.548], [0.007, 7.208, 12.665], [2.773, 4.471, 12.853], [5.543, 1.746, 12.822], [5.147, 4.226, 12.906], [2.486, 6.869, 12.816], [1.198, 3.018, 14.004], [3.876, 0.386, 14.049], [6.682, 5.656, 14.039], [0.113, 7.167, 15.122], [2.679, 4.418, 15.244], [5.442, 1.813, 15.187], [2.529, 6.818, 15.326], [5.11, 4.29, 15.348], [7.857, 1.508, 15.301], [2.215, 1.276, 15.531], [4.954, 6.705, 15.454], [7.573, 3.934, 15.518], [6.404, 0.099, 16.656], [0.997, 5.478, 16.683], [3.735, 2.745, 16.661], [2.532, 6.93, 17.774], [5.196, 4.253, 17.785], [7.848, 1.532, 17.823], [4.928, 6.661, 17.955], [7.632, 3.944, 17.959], [2.236, 1.335, 17.976], [4.68, 1.045, 18.157], [7.333, 6.395, 18.174], [2.015, 3.744, 18.16], [0.836, 7.87, 19.289], [3.473, 5.199, 19.289], [6.156, 2.532, 19.298], [4.922, 6.646, 20.467], [7.664, 4.007, 20.433], [2.294, 1.374, 20.434], [7.368, 6.471, 20.602], [2.049, 3.791, 20.71], [4.729, 1.036, 20.611], [7.15, 0.85, 20.777], [1.77, 6.167, 20.806], [4.453, 3.488, 20.752]]}}], "notes_on_the_results": {"notes": ["the chemical potentials given are in the middle of the range that the two crystals allow; the search could add or remove atoms at those, as if from a reservoir, and the interface energy includes what that gained; had the two crystals been their only source, with pure elements left over, the same cells would give about 1.1 J/m², or less if those elements reacted in turn", "at hole barriers under 0.02 eV the Fermi level is inside r²SCAN's own valence band, whose holes may hold the barrier up"]}, "run_times": ["structure search with the learned potential PET-MAD (122 atoms): 398 s on 16 vCPUs (Intel Xeon).", "r²SCAN relaxation in our DFT code (122 atoms): 120 s on 16 vCPUs (AMD EPYC).", "r²SCAN single point in our DFT code (122 atoms): 878 s on 16 vCPUs (AMD EPYC)."]}